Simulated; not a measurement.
{"formula": "CaMg5", "space_group": "F-43m", "property": "relaxed structure and formation energy", "method": {"name": "r²SCAN", "program": "dft", "known_error": "On alloys and other crystals with few anions or none in our tests, it missed measured formation enthalpies by 0.05 eV per atom and volumes by 1.5% on average. Its competing phases and elements may have used any of our builds. Put on one zero, their energies agreed within 0.13 meV per atom in nine of ten, but about one magnetic run in fifty ended in another state."}, "notes": ["A learned potential took the relaxation's first steps, and DFT finished it. No distortion of lower symmetry was looked for, except any that an order of spins or orbitals brings, so the crystal may be unstable against one.", "The hull is built from a list of measured and predicted phases of these elements, in the same method. Most of those were relaxed by a learned potential and then loosely by DFT, which in a few left the potential's cell as it was.", "The states at the Fermi level are averaged over about 0.1 eV.", "A label such as Mg1 counts that element's sites, in the structure's order.", "The formation energy is relative to fcc Ca and hcp Mg."], "values": {"formation_energy_eV_per_atom": -0.023, "energy_above_hull_meV_per_atom": 43, "cohesive_energy_eV_per_atom": 1.8, "band_gap_eV": 0.0, "states_at_fermi_level_per_eV_per_atom": 0.41, "unenhanced_sommerfeld_coefficient_mJ_per_K2_per_mol_of_atoms": 0.97, "density_g_per_cm3": 1.74, "volume_Å3_per_atom": 25.77, "magnetic_order": "none", "dimensions_of_bonding": 3, "is_polar": false, "nearest_neighbours_Å": {"Mg–Mg": 3.01, "Ca–Mg": 3.53}, "neighbours": {"Ca": "16 Mg (12 at 3.53 and 4 at 3.69 Å)", "Mg1": "12 Mg at 3.53 Å and 4 Ca at 3.69 Å", "Mg2": "9 Mg (6 at 3.01 and 3 at 3.53 Å) and 3 Ca at 3.53 Å [icosahedron]"}, "lowest_mixture_of_other_formulas": [{"formula": "CaMg2", "space_group": "P6_3/mmc", "share_of_atoms": 0.5, "formation_energy_eV_per_atom": -0.131, "structure_is_from": "the Materials Project"}, {"formula": "Mg", "share_of_atoms": 0.5}], "energy_above_that_mixture_meV_per_atom": 43}, "structure": {"cell": {"a": 8.52}, "sites": [["Ca", "4a", 0, 0, 0], ["Mg", "4c", 0.25, 0.25, 0.25], ["Mg", "16e", 0.625, 0.625, 0.625]], "relaxed_in": "r²SCAN", "before_relaxation": {"source": "a calculated one from the Alexandria database", "space_group": "F-43m", "cell": {"a": 8.544}, "sites": [["Ca", "4a", 0, 0, 0], ["Mg", "4c", 0.25, 0.25, 0.25], ["Mg", "16e", 0.625, 0.625, 0.625]]}}, "notes_on_the_results": {"notes": ["Another structure of this formula, one built by analogy with a form of SrMg₅, in space group P6/mmm, lies 3 meV per atom above the crystal, which counts as a tie, and its volume is about 3% larger.", "No moments survive from a start with parallel spins. The first, coarse run had moments, which died in the relaxation."]}, "run_times": {"relaxation_and_ground_state": ["The learned potential PET-MAD, first guess at the structure, which DFT may not use (6 atoms): 9 s on 4 vCPUs (AMD EPYC).", "r²SCAN single point, 3 runs (6 atoms): from 3 s (6×6×6 k-mesh, light settings) to 12 s (4×4×4 k-mesh, spin-polarised) on 4 vCPUs, summing to 19 s.", "r²SCAN relaxation, 3 runs (6 atoms, 4 steps): from 6 s (8×8×8 k-mesh) to 21 s (6×6×6 k-mesh, spin-polarised) on 4 vCPUs, summing to 34 s.", "r²SCAN single point with band energies (6 atoms, 7×7×7 k-mesh, bands at 68 k-points): 6 s on 4 vCPUs (AMD EPYC).", "Together these used 4.5 vCPU-minutes."]}}